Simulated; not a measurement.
{"formula": "Y6C2NTe3", "space_group": "C2/m", "property": "optical response and colour of a metal", "method": {"name": "r²SCAN", "program": "dft", "known_error": "In our tests on 21 metals, its reflectance near 633 nm missed the measured one by 4 percentage points in the median, but by 19 to 28 in copper, TiN and AuAl₂, and in an earlier test by 38 in VN."}, "notes": ["The spectrum is that of independent particles, without local fields or spin–orbit coupling. The free electrons' damping isn't calculated, but taken as 0.1 eV. The transitions between bands are smeared by 0.1 eV, and their lifetimes, which would smooth peaks and dips, are left out.", "A reflectance is a flat surface's at normal incidence, and the colour is that of its mirror reflection in daylight. They and ε are means over polarisations. The film is free-standing and has that mean ε, and the sunlight is AM1.5G. The sphere is far smaller than the wavelength, and a value for a range is a mean over photon energy. The dip is the lowest clear local minimum from 390 to 750 nm, and its place is only rough.", "The lowest plasmon is taken as the first energy at which ε₁ rises through zero with an ε₂ under 2, or under 5 if that zero is sharp. The strongest peak of energy loss can lie far higher."], "structure": {"cell": {"a": 6.621, "b": 11.466, "c": 7.269, "beta": 107.65}, "sites": [["Y", "4i", 0.2708, 0, 0.8119], ["Y", "8j", 0.2291, 0.1667, 0.1878], ["C", "4g", 0, 0.3333, 0], ["N", "2a", 0, 0, 0], ["Te", "2d", 0, 0.5, 0.5], ["Te", "4h", 0, 0.167, 0.5]], "relaxed_in": "r²SCAN", "starting_structure": "a calculated one from the Alexandria database"}, "values": {"unscreened_plasma_energy_of_free_electrons_eV": 2.69, "least_unscreened_plasma_energy_over_polarisations_eV": 1.76, "polarisation_of_plasmon_and_onset": "in the direction in which the crystal conducts best", "lowest_plasmon_eV": 0.93, "interband_onset_eV": null, "width_of_clear_window_above_plasmon_eV": 0.32, "reflectance_percent": {"450 nm": 26, "550 nm": 35, "633 nm": 35, "650 nm": 35}, "permittivity_at_633_nm": {"ε1": 11, "ε2": 7.6}, "dip_in_reflectance": {"wavelength_nm": 440, "reflectance_percent": 26}, "interband_ε2": {"0.5 eV": 0.45, "0.75 eV": 0.11, "1 eV": 0.03, "1.25 eV": 0.69, "1.5 eV": 2.7, "2 eV": 7.6, "3 eV": 5.9, "5 eV": 9.9}, "colour_CIELAB": {"L*": 65, "a*": -3, "b*": 10, "C*": 10}, "sunlight_absorbed_by_an_opaque_piece_percent": 67, "daylight_through_a_10_nm_film_percent": 43, "width_of_hyperbolic_range_eV": 0.3, "absorption_of_a_small_sphere_in_water_um2_per_um3": {"400 to 700 nm": 10, "700 to 1350 nm": 2.3}, "mean_interband_ε2_from_800_to_2500_nm": 0.66}, "ground_state": {"method": "r²SCAN", "program": "dft", "energy_above_hull_meV_per_atom": 46, "magnetic_order": "none"}, "notes_on_the_results": {"notes": ["The free electrons' plasma energy is 2.69 eV (3.1 along a, 3.0 along b and 1.8 perpendicular to the ab plane). The plasmon is given for light polarised in the direction in which the crystal conducts best. With the transitions between bands, the lowest plasmon lies at 0.93 eV, where that polarisation's ε₁ rises through zero and ε₂, with the free electrons' part, is 1.2.", "Up to 8 eV, the mean ε₂ of the transitions between bands has local peaks of 9.0 at 2.3 eV and 10 at 4.6 eV. For light polarised in the direction in which the crystal conducts best, the ε₂ of the transitions between bands is already over 1 at 0.3 eV, the lowest energy that is looked at, so no onset is given. But it falls under 1 higher up. Counting only energies below 5 eV, it stays there longest from 0.38 eV, and that stretch ends at 1.25 eV. It stays under 1 from the plasmon up to 1.25 eV, which is a clear window of 0.32 eV.", "At 633 nm, depending on the polarisation, the reflectance runs from 34 to 37%, a contrast of 4 points by the unrounded values.", "Between 0.5 and 5 eV, a small sphere of it in water absorbs with its most prominent peak at 0.83 eV, where its cross-section for each volume is 35 μm² per μm³ and ε is −3.5 + 1.7i for the polarisation that absorbs most. The sphere's plasmon needs ε₁ near −3.5 and a small ε₂.", "From 0.59 eV to 0.89 eV the crystal is hyperbolic: ε₁ is negative for one polarisation and positive for another, and in both larger in size than ε₂. The loss matters least at 0.67 eV, where ε is −12 + 3.2i along b and 4.1 + 1.1i perpendicular to the ab plane. Its lower end is set by the positive ε₁, and just beyond it ε is 1.7 + 1.7i perpendicular to the ab plane. Its upper end is set by the negative ε₁, and just beyond it ε is −1.1 + 1.3i along b."]}, "run_times": {"this_property": ["r²SCAN single point with independent-particle optics (12 atoms, 240 k-points, 171 bands, k·p interpolation between the k-points): 81 s on 16 vCPUs (AMD EPYC)."]}}